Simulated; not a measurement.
{"formula": "ZrNiRuGa", "space_group": "F-43m", "property": "Mössbauer parameters", "of": {"nucleus": "99Ru"}, "method": {"name": "r²SCAN", "program": "dft", "known_error": "In our tests its isomer shifts missed 11 measured ones by 0.06 mm/s on average, of a range of 1.9."}, "notes": ["The parameters are for atoms at rest. Velocities are for the γ ray of 89.4 keV.", "The hyperfine field rests on the calculated magnetic order, leaves out its orbital and dipolar parts, which can be as large, and isn't given as a value. In our tests on two oxides, with parallel spins, it was 0.9 and 2.9 times the measured one.", "The isomer shift is against Ru metal, from the density at the nucleus by a straight line that is fitted to the measured shifts of 11 sites. Four of those are complex ions, which we calculated in salts of our own choice."], "caution": "The crystal's structure or ground state is in some doubt; see the notes after the results.", "values": {"sites": {"Ru": {"isomer_shift_mm_per_s": -0.27, "quadrupole_coupling_mm_per_s": 0, "contact_hyperfine_field_T": null}}}, "structure": {"cell": {"a": 6.188}, "sites": [["Zr", "4a", 0, 0, 0], ["Ni", "4c", 0.25, 0.25, 0.25], ["Ru", "4d", 0.75, 0.75, 0.75], ["Ga", "4b", 0.5, 0.5, 0.5]], "relaxed_in": "r²SCAN", "starting_structure": "a calculated one from the Open Quantum Materials Database"}, "ground_state": {"method": "r²SCAN", "program": "dft", "energy_above_hull_meV_per_atom": 78, "magnetic_order": "ferromagnetic"}, "notes_on_the_results": {"notes": ["At Ru the calculation gives a contact hyperfine field of +38.1 T, counted as positive along the crystal's net spin moment.", "By Löwdin's projections, Ru's d orbitals hold 7.53 electrons. These counts move charge from anions to cations, so they compare only between sites with like neighbours, and to about 0.03 electron.", "The remaining notes are on the crystal's structure and ground state.", "DFT often gives a metal weak moments that the real one lacks, so this one's may not be real."]}, "run_times": {"this_property": ["r²SCAN single point with electric field gradients (4 atoms, 26×26×26 k-mesh, spin-polarised): 58 s on 16 vCPUs (Intel Xeon).", "r²SCAN single point with electric field gradients (4 atoms, 19×19×19 k-mesh, spin-polarised): 81 s on 4 vCPUs (AMD EPYC).", "r²SCAN single point (4 atoms, 16×16×16 k-mesh, spin-polarised): 61 s on 4 vCPUs (AMD EPYC).", "Together these used 25 vCPU-minutes."]}}